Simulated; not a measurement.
{"formula": "Sc2SbTe", "space_group": "R3m", "property": "Mössbauer parameters", "of": {"nucleus": "121Sb"}, "method": {"name": "r²SCAN+rVV10", "program": "dft", "known_error": "In our tests its isomer shifts missed 16 measured ones by 0.5 mm/s on average, and its quadrupole couplings missed 83 measured ones of various elements, three of them Sb's, by 10% in the median."}, "notes": ["The parameters are for atoms at rest. Velocities are for the γ ray of 37.13 keV. The coupling is eQVzz, for the ground level's tabulated quadrupole moment Q of −543 mb (Stone, IAEA, INDC(NDS)-0833, 2021).", "The isomer shift is against InSb, from the density at the nucleus by a straight line that is fitted to the measured shifts of 16 sites. In our tests that line put InSb itself at +0.47 mm/s, and not at zero. How well it ranks similar crystals hasn't been tested.", "Spin–orbit coupling is left out, which can move the gradients at and beside Sb and Te. In our tests it moved some heavy elements' by next to nothing, and Bi's in Bi₂Se₃ by over half."], "caution": "The crystal's structure or ground state is in some doubt; see the notes after the results.", "values": {"sites": {"Sb": {"isomer_shift_mm_per_s": 1.4, "quadrupole_coupling_mm_per_s": -1.0, "Vzz_1e21_V_per_m2": 2.29, "asymmetry": 0, "Vzz_axis": "along c"}}}, "structure": {"cell": {"a": 4.067, "c": 21.313}, "sites": [["Sc", "3a", 0, 0, 0], ["Sc", "3a", 0, 0, 0.1775], ["Sb", "3a", 0, 0, 0.5866], ["Te", "3a", 0, 0, 0.7569]], "relaxed_in": "r²SCAN+rVV10", "starting_structure": "a calculated one from the Alexandria database"}, "ground_state": {"method": "r²SCAN+rVV10", "program": "dft", "energy_above_hull_meV_per_atom": 92, "magnetic_order": "none"}, "notes_on_the_results": {"notes": ["By Löwdin's projections, Sb's valence shell holds 1.58 s and 4.08 p electrons, of which the p orbital along the axis of Vzz holds 1.35 electrons, and the two across it 1.37 each on average. These counts move charge from anions to cations, so they compare only between sites with like neighbours, and to about 0.03 electron. In our tests an imbalance of under 0.2 electron followed the gradient poorly. In a few test crystals an s electron was worth about −19 mm/s of shift, and a p electron +1.", "The remaining notes are on the crystal's structure and ground state.", "The crystal lies 92 meV per atom above another structure of this formula, one built by analogy with a form of Sc₂CTe, in space group P6_3/mmc."]}, "run_times": {"this_property": ["r²SCAN+rVV10 single point with electric field gradients, 2 runs (4 atoms): 16 s (4,000 k-points) and 34 s (10,976 k-points) on 16 vCPUs (AMD EPYC).", "r²SCAN+rVV10 single point (4 atoms, 2,048 k-points): 34 s on 4 vCPUs (AMD EPYC).", "Together these used 16 vCPU-minutes."]}}